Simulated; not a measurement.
{"conductor": "IrAl (CsCl type)", "grain_boundary": "asymmetric 27.8° boundary (2 -8 7)/(-10 4 1) (Σ13)", "series": ["Asymmetric high-angle grain boundaries in IrAl (CsCl type)", "The asymmetric 27.8° boundary (2 -8 7)/(-10 4 1) (Σ13) in cubic conductors"], "method_of_the_energies": "Plane-wave PAW DFT in our DFT code, at 0 K, without vibrations or spin–orbit coupling. The periodic cell has 236 atoms, and two boundaries about 17 Å apart, which an inversion makes alike. r²SCAN relaxed its atoms (to 0.015 eV/Å, on a coarser mesh, and without the program's test for saddles) and its third vector. The energies are single points on a mesh of 22 k-points in the whole zone, in a single layer along the normal, with a Gaussian smearing of 0.15 eV extrapolated to none, and with the search for lower electronic states on. Those in PBEsol and RPBE are on r²SCAN's structures, scaled evenly to each method's own bulk volume. The plane waves fade out smoothly around 570 eV in r²SCAN, 450 eV in PBEsol and 450 eV in RPBE. The boundary's energy is the excess over the perfect crystal, on the same k-points in the plane, so that much of their error cancels.", "method_of_the_resistance": "Landauer transmission at zero bias between two semi-infinite perfect crystals, from plane-wave PAW DFT in our DFT code, in r²SCAN, PBEsol, LAK (the meta-GGA of Lebeda, Aschebrock and Kümmel) and PBEsol+SOC (with spin–orbit coupling), all on one structure. The junction's potential comes from a slab of 335 atoms, with about 15 Å or more of each crystal, k-points that span 38 Å or more, a Gaussian smearing of 0.1 eV and no search for lower electronic states. Each crystal's potential comes from a bulk run of its own. The plane waves fade out smoothly around 570 eV in r²SCAN, 330 eV in PBEsol, 570 eV in LAK and 330 eV in PBEsol+SOC. The conductance per area, G, is averaged over the electrons' energies at 300 K, with the atoms at rest, and is summed over 62 inequivalent k-points in r²SCAN, on a fixed mesh of 12×10. With G₁ and G₂ the perfect crystals' ballistic conductances, the specific resistance is 1/G − (1/G₁ + 1/G₂)/2, a formula that takes the arriving electrons' directions to be randomised. 1 fΩ m² is 10⁻¹⁵ Ω m². The junction is one boundary of the periodic cell, cut midway to the next on each side, and not relaxed again. The program's second, refined self-consistent run was left out.", "structure_found_by": "Learned potentials only proposed the structures. 4 independent searches, and one more from their best, made 20,916 trials on the learned NEP89 and PET-MAD-XS, many with annealing, that varied the grains' slide and the boundary's number of atoms, and exchanged unlike atoms, at the crystal's own composition. The learned PET-MAD ranked the best, and another learned potential annealed the lowest again. r²SCAN relaxed 13 candidates, and this is the lowest that ended soundly, as the relaxation's mesh ranked them. No larger repeat was tried, and the search kept the boundary to a layer about 10 Å thick.", "tests": "These tests began from our usual meshes, which have a single layer of k-points along the normal. We tested one randomly drawn high-angle boundary in each of nine conductors, in r²SCAN. Grains about 1.7 times as thick changed the energy by at most 3%. Outside MoSi2, they changed the resistance by 4% in Cu and by under 2% in the rest. In six, 18 Å of each crystal in place of 11, and a finer sum over k-points, each changed the resistance by under 1%. MoSi2's changed by 7% with a longer slab and by 2% with a finer sum. Searches twice as long, from other seeds, changed the energy by at most 1.9% for eight boundaries in elemental metals and eight in compounds, but two of their resistances by 5 and 9%. For one boundary each in CoAl, RhAl, IrAl, NiSi and NiSi2, 22 Å of each crystal in place of 15 changed the resistance by at most 0.4%, though a crystal's potential had strayed by up to 0.5 eV. On 15 ordered grain boundaries in 11 conductors, 25 Å of each crystal in the slab changed the resistance by at most 0.5%. As a second code, SIESTA with TBtrans repeated 21 of our smaller general boundaries and faults in PBEsol, on the same structures and by the same formula. Of those, 9 had guests, and all were drawn at random. Our DFT code's whole resistance differed from SIESTA's by a median 0.9%, and by at most 19%.", "lab_check": "We found no usable measurement of the resistance of a boundary or fault in such a compound. On elemental metals' clean boundaries this method missed its lab check, as in earlier studies, since real polycrystals resisted up to several times as much. These energies haven't been compared with measurements.", "geometry": {"chosen": "At random, from the boundaries with unlike planes on the two sides that fit a small periodic cell, are turned by over 15° and lie over 10° from a symmetric one, leaving out those near Σ3 to Σ11. It stands for a general boundary, but isn't a draw from a real film's.", "lower grain": {"plane": "(2 -8 7)", "along_x": "[-1 -2 -2]"}, "upper grain": {"plane": "(-10 4 1)", "along_x": "[-1 -2 -2]"}, "disorientation_deg": 27.8, "that_smallest_equivalent_rotation's_axis_from_the_boundary's_normal_deg": 46, "sigma": 13, "largest_strain_of_either_grain_in_the_plane_percent": 0.0, "r²SCAN_lattice_constants_A": [2.994, 2.994, 2.994]}, "doubts": ["Some of these results are doubtful; see the notes after them."], "energy_J_m2": {"r²SCAN": 1.67, "PBEsol": 1.64, "RPBE": 1.42}, "resistance": {"r²SCAN": {"specific_resistance_fOhm_m2": 7.4, "conductance_per_fOhm_m2": 0.09454, "perfect_crystal's_ballistic_conductance_per_fOhm_m2": {"lower grain": 0.311, "upper grain": 0.318}, "percent_of_channels_reflected": {"lower grain": 69.6, "upper grain": 70.2}, "percent_that_must_reflect_for_want_of_a_channel_at_the_same_wavevector_of_this_cell": {"lower grain": 9.0, "upper grain": 11.0}, "change_in_the_resistance_on_every_other_k_point_percent": 3.9}, "PBEsol": {"specific_resistance_fOhm_m2": 6.72, "conductance_per_fOhm_m2": 0.1023, "perfect_crystal's_ballistic_conductance_per_fOhm_m2": {"lower grain": 0.322, "upper grain": 0.332}, "percent_of_channels_reflected": {"lower grain": 68.2, "upper grain": 69.2}, "percent_that_must_reflect_for_want_of_a_channel_at_the_same_wavevector_of_this_cell": {"lower grain": 8.0, "upper grain": 10.0}, "change_in_the_resistance_on_every_other_k_point_percent": 1.1}, "LAK": {"specific_resistance_fOhm_m2": 9.39, "conductance_per_fOhm_m2": 0.07733, "perfect_crystal's_ballistic_conductance_per_fOhm_m2": {"lower grain": 0.28, "upper grain": 0.284}, "percent_of_channels_reflected": {"lower grain": 72.4, "upper grain": 72.8}, "percent_that_must_reflect_for_want_of_a_channel_at_the_same_wavevector_of_this_cell": {"lower grain": 10.0, "upper grain": 11.0}, "change_in_the_resistance_on_every_other_k_point_percent": 14.7}, "PBEsol+SOC": {"specific_resistance_fOhm_m2": 7.64, "conductance_per_fOhm_m2": 0.09205, "perfect_crystal's_ballistic_conductance_per_fOhm_m2": {"lower grain": 0.306, "upper grain": 0.315}, "percent_of_channels_reflected": {"lower grain": 69.9, "upper grain": 70.7}, "percent_that_must_reflect_for_want_of_a_channel_at_the_same_wavevector_of_this_cell": {"lower grain": 8.0, "upper grain": 10.0}, "change_in_the_resistance_on_every_other_k_point_percent": 1.5}}, "its_range_across_methods_as_percent_of_their_mean": 34.3, "resistivity_that_one_such_boundary_across_a_line_every_10_nm_would_add_uOhm_cm": {"r²SCAN": 74.0, "PBEsol": 67.2, "LAK": 93.9, "PBEsol+SOC": 76.4}, "resistance_over_that_of_a_wall_that_scatters_every_electron_at_random": {"r²SCAN": 2.3, "PBEsol": 2.2, "LAK": 2.6, "PBEsol+SOC": 2.4}, "copper_by_the_same_methods": {"of": "the same boundary", "specific_resistance_fOhm_m2": {"r²SCAN": 0.178, "PBEsol": 0.178, "LAK": 0.182}, "this_one's_over_that": {"r²SCAN": 42, "PBEsol": 38, "LAK": 52}}, "another_form_of_this_boundary": {"about": "In r²SCAN, the next form, as the relaxation's mesh ranked them.", "energy_J_m2": 1.69, "specific_resistance_fOhm_m2": 6.91}, "the_boundary": {"about": "In r²SCAN, against the perfect crystal with as many atoms. An atom is disturbed if its dozen or so nearest neighbours lie, as a root mean square, over 0.26 Å from their places on either side, where one of the wrong element counts as missing.", "repeat's_area_A2": 96.9, "excess_volume_A3_per_A2": 0.54, "disturbed_atoms_per_nm2": 42.3, "thickness_of_their_layer_A": 7.3, "change_in_pairs_within_2.79_A_per_nm2": {"Al–Al": 5.2, "Al–Ir": -29.9, "Ir–Ir": 5.2}, "shortest_distances_A": {"Al–Al": {"here": 2.58, "in_the_bulk": 2.99}, "Al–Ir": {"here": 2.39, "in_the_bulk": 2.59}, "Ir–Ir": {"here": 2.53, "in_the_bulk": 2.99}}, "roomiest_hole's_distance_to_its_atoms_A": {"here": 2.36, "in_the_bulk": 1.67}}, "structure": {"repeat_in_the_plane_A": [[8.9808, 0.0, 0.0], [2.9936, 10.7936, 0.0]], "lower_crystal": {"fills_the_heights_below_A": -0.069, "vectors_A": [[-8.9808, 0.0, 0.0], [-2.9936, -10.7936, 0.0], [3.9915, 1.3838, 0.2768]], "atoms_A": [["Ir", 1.497, 5.397, 0.0], ["Al", -0.998, 6.089, 0.138]]}, "atoms_between_A": [["Ir", 1.497, 5.397, 0.0], ["Al", 7.987, 6.093, 0.102], ["Ir", 5.496, 6.782, 0.278], ["Al", 2.999, 7.47, 0.448], ["Ir", 9.49, 8.165, 0.547], ["Al", 6.989, 8.865, 0.685], ["Ir", 4.498, 9.545, 0.827], ["Al", 10.978, 10.234, 0.984], ["Ir", 5.485, 0.133, 1.103], ["Al", 2.994, 0.827, 1.254], ["Ir", 0.494, 1.521, 1.358], ["Al", 6.97, 2.211, 1.535], ["Ir", 4.475, 2.897, 1.661], ["Al", 2.014, 3.595, 1.813], ["Ir", 8.499, 4.294, 1.885], ["Al", 5.977, 4.975, 2.089], ["Ir", 3.505, 5.67, 2.229], ["Al", 10.012, 6.363, 2.361], ["Ir", 7.511, 7.059, 2.446], ["Al", 5.0, 7.729, 2.662], ["Ir", 2.513, 8.429, 2.766], ["Al", 8.997, 9.123, 2.919], ["Ir", 6.488, 9.822, 3.035], ["Al", 3.998, 10.508, 3.18], ["Ir", 7.478, 0.4, 3.292], ["Al", 4.975, 1.117, 3.511], ["Ir", 2.5, 1.799, 3.587], ["Al", 8.977, 2.497, 3.67], ["Ir", 6.458, 3.167, 3.806], ["Ir", 1.566, 4.57, 4.143], ["Al", 4.038, 3.877, 4.161], ["Al", 7.986, 5.236, 4.172], ["Ir", 5.497, 5.957, 4.41], ["Ir", 9.548, 7.3, 4.681], ["Al", 3.057, 6.588, 4.762], ["Al", 7.017, 7.996, 4.819], ["Ir", 4.488, 8.723, 4.959], ["Al", 10.988, 9.359, 5.151], ["Ir", 8.483, 10.093, 5.2], ["Ir", 0.499, 0.741, 5.453], ["Al", 3.009, 0.072, 5.531], ["Al", 6.906, 1.411, 5.687], ["Ir", 8.392, 3.467, 5.872], ["Ir", 4.49, 2.062, 5.955], ["Al", 1.98, 2.773, 5.993], ["Ir", 7.558, 6.109, 6.41], ["Al", 10.066, 5.485, 6.57], ["Ir", 3.587, 4.697, 6.611], ["Al", 5.01, 6.834, 6.923], ["Ir", 6.569, 8.964, 7.05], ["Ir", 2.556, 7.559, 7.08], ["Al", 8.997, 8.284, 7.09], ["Al", 4.031, 9.877, 7.207], ["Al", 6.231, 3.972, 7.304], ["Ir", 10.44, 10.34, 7.347], ["Al", 8.747, 1.807, 7.64], ["Al", 5.056, 0.084, 7.718], ["Ir", 8.817, 4.25, 8.437], ["Al", 4.222, 2.402, 8.474], ["Ir", 6.735, 6.408, 8.779], ["Al", 2.303, 4.445, 8.862], ["Ir", 4.695, 8.474, 9.021], ["Al", 9.363, 6.562, 9.227], ["Ir", 6.804, 2.196, 9.323], ["Ir", 8.931, 0.046, 9.348], ["Al", 7.268, 8.79, 9.472], ["Ir", 4.807, 4.512, 9.593], ["Al", 2.354, 0.152, 9.743], ["Ir", 2.804, 6.727, 9.976], ["Ir", 9.772, 8.933, 10.074], ["Al", 9.374, 2.418, 10.095], ["Ir", 4.779, 0.381, 10.336], ["Al", 7.284, 4.553, 10.354], ["Ir", 2.851, 2.57, 10.693], ["Al", 5.289, 6.801, 10.727], ["Al", 3.289, 9.031, 10.982], ["Ir", 9.815, 4.766, 11.096], ["Al", 7.275, 0.48, 11.151], ["Al", 5.337, 2.706, 11.361], ["Ir", 7.818, 6.989, 11.376], ["Ir", 5.849, 9.208, 11.642], ["Al", 3.329, 4.911, 11.673], ["Al", 10.313, 7.166, 11.941], ["Ir", 0.884, 0.643, 11.959], ["Al", 8.364, 9.371, 12.166], ["Ir", 7.832, 2.831, 12.193], ["Ir", 5.831, 5.032, 12.463], ["Al", 3.381, 0.782, 12.499], ["Ir", 3.844, 7.265, 12.774], ["Al", 1.382, 2.984, 12.826], ["Ir", 10.833, 9.496, 13.015], ["Al", 8.347, 5.201, 13.116], ["Ir", 5.849, 0.905, 13.257], ["Al", 6.358, 7.417, 13.405], ["Ir", 3.868, 3.12, 13.539], ["Al", 4.368, 9.637, 13.687], ["Ir", 1.868, 5.342, 13.825], ["Al", 8.357, 1.051, 13.959], ["Ir", 8.859, 7.565, 14.097], ["Al", 6.356, 3.248, 14.236], ["Ir", 6.869, 9.776, 14.368], ["Al", 4.357, 5.465, 14.519], ["Ir", 1.883, 1.2, 14.669], ["Al", 2.359, 7.696, 14.796], ["Ir", 8.857, 3.41, 14.941], ["Al", 9.35, 9.916, 15.058], ["Ir", 6.859, 5.618, 15.211], ["Al", 4.372, 1.334, 15.329], ["Ir", 4.869, 7.836, 15.498], ["Al", 2.38, 3.551, 15.605], ["Ir", 2.876, 10.051, 15.777], ["Al", 9.362, 5.768, 15.882], ["Ir", 6.869, 1.47, 16.047], ["Al", 7.371, 7.981, 16.16], ["Ir", 4.875, 3.684, 16.322], ["Al", 5.382, 10.195, 16.442], ["Ir", 2.879, 5.901, 16.598], ["Al", 9.371, 1.615, 16.727], ["Ir", 9.868, 8.118, 16.869]], "upper_crystal": {"fills_the_heights_above_A": 16.938, "vectors_A": [[-8.9808, 0.0, 0.0], [-2.9936, -10.7936, 0.0], [-1.9957, 2.2141, 0.2768]], "atoms_A": [["Ir", 0.887, 8.118, 16.869], ["Al", -1.607, 7.98, 16.177]]}}, "notes_on_the_results": {"doubts": ["In r²SCAN another form, within 0.02 J/m² of this one, resists 7% less.", "In r²SCAN, PBEsol, LAK and PBEsol+SOC: a crystal's potential in the slab strays from its bulk's by over 0.15 eV somewhere, so the slab may be too short.", "In LAK: the sum over k-points may be over 5% off."]}, "run_times": ["r²SCAN relaxation of the bulk, in our DFT code (2 atoms): 7 s on 16 vCPUs (AMD EPYC).", "search for the boundary's low forms, on the learned potentials NEP89, PET-MAD-XS and PET-MAD, 5 runs: 5,460 to 5,489 s each on 32 vCPUs (Intel Xeon).", "anneals by molecular dynamics, and relaxations with a learned potential, and not DFT, 3 runs (228 to 236 atoms): 281 to 333 s each on one shared H100.", "r²SCAN relaxation of a form of the boundary, in our DFT code, 13 runs (228 to 244 atoms): 210 to 1,153 s each on 16 vCPUs (AMD EPYC, Intel Xeon, Intel Xeon 6975P-C, Intel Xeon Platinum 8488C).", "r²SCAN single points of the grains' perfect crystals, in our DFT code, 2 runs (2 atoms): 11 to 77 s each on 16 vCPUs (Intel Xeon 6975P-C).", "r²SCAN single point of the bicrystal, in our DFT code, 2 runs (236 atoms): 2,347 to 2,455 s each on 32 vCPUs (AMD EPYC 9755, Intel Xeon).", "PBEsol relaxation of the bulk, in our DFT code (2 atoms): 7 s on one H200.", "PBEsol single point of the bicrystal, in our DFT code (236 atoms): 1,001 s on 32 vCPUs (AMD EPYC).", "PBEsol single points of the grains' perfect crystals, in our DFT code (2 atoms): 41 s on 16 vCPUs (Intel Xeon).", "RPBE relaxation of the bulk, in our DFT code (2 atoms): 13 s on one H200.", "RPBE single point of the bicrystal, in our DFT code (236 atoms): 2,127 s on 32 vCPUs (AMD EPYC 9755).", "RPBE single points of the grains' perfect crystals, in our DFT code (2 atoms): 28 s on 16 vCPUs (AMD EPYC).", "r²SCAN transmission in our DFT code, 2 runs (335 atoms): 254 to 276 s each on one H100.", "PBEsol transmission in our DFT code (335 atoms): 165 s on one H100.", "LAK transmission in our DFT code (335 atoms): 288 s on one H100.", "PBEsol+SOC transmission in our DFT code (335 atoms): 1,218 s on one H100."]}